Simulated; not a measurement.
{"formula": "Pu5Ru3", "space_group": "I4/mcm", "property": "orbital make-up of the electronic states", "method": {"name": "r²SCAN, with Löwdin's projections of the states", "program": "our DFT code", "known_error": "In our tests on 61 crystals, our DFT code and VASP agreed within 0.05 eV on a centre and 1 point on a share nine times in ten, but another choice of orbitals often changes a share by 10 to 60% of itself, and typically moves a centre by 0.1 eV, or by 0.3 for an early metal's d and 0.7 for a metal's p."}, "notes": ["Our DFT code projects the states on free atoms' orbitals, made orthogonal by Löwdin's method, and our own script averages over energy, so counts and shares are approximate.", "A shell's centre is the mean energy of the middle 80% of its filled states, over all its element's atoms, and its marks are the means around their 10% and 90% points. Its count includes its share of the bonds, so a formally empty shell has one too.", "Energies are from the Fermi level, and states are counted down to −12 eV, or −17 for Pu 6d. A shell may have gaps between its marks, so its centre is a mean and needn't be a level. Weight in a distant band can pull a mark far out, and the centre too.", "In reality the 5f states of Pu are much changed by spin–orbit coupling and by correlation, which are left out, so their figures are only a rough guide.", "Densities of states are of both spins, and are converged to about 5%, except beside narrow peaks and in dips. Those at the Fermi level are averaged over about 0.1 eV, so beside a steep edge they take in its tail.", "The rest of the states lies in shells that aren't named, such as most elements' outer s, or in no orbital, as between the atoms. Most metals' empty p shells aren't projected on, so their neighbours' counts and shares take in part of that weight.", "The d shell of Pu is wide enough to take in part of the neighbours' states, so its weight in the filled states and at the Fermi level can be too high.", "The remaining notes are on the crystal's structure and ground state.", "A partly filled 5f shell has several states in r²SCAN, and a calculation can end in one that is up to 0.1 eV per atom above the lowest, with another gap and another ranking of the magnetic orders. In our tests, r²SCAN's volumes for metals with moments on plutonium ran from 6% too small to 10% too large.", "The ground state's moments on plutonium are the spins alone, without the orbital moments that spin–orbit coupling brings. The real moments on plutonium, and their order, may be quite different, and in many such metals they vanish.", "DFT can miss strong correlation in the 5f bands of plutonium, so the real states at the Fermi level may be quite different.", "r²SCAN can give a metal moments that are too large, or that the real one lacks, and can choose the wrong order."], "caution": "The crystal's structure or ground state is in some doubt; see the notes after the results.", "structure": {"cell": {"a": 10.71, "c": 6.111}, "sites": [["Pu", "4b", 0, 0.5, 0.25], ["Pu", "16k", 0.086, 0.2136, 0], ["Ru", "4a", 0, 0, 0.25], ["Ru", "8h", 0.1572, 0.6572, 0]], "relaxed_in": "r²SCAN", "starting_structure": "a measured one from the Crystallography Open Database"}, "values": {"filled_shells": {"Pu 6d": {"electrons_per_atom": 2.2, "centre_eV": -2.24, "lower_mark_eV": -3.6, "upper_mark_eV": -0.5}, "Pu 5f": {"electrons_per_atom": 5.3, "centre_eV": -1.13, "lower_mark_eV": -2.3, "upper_mark_eV": -0.3}, "Ru 4d": {"electrons_per_atom": 7.2, "centre_eV": -2.28, "lower_mark_eV": -3.3, "upper_mark_eV": -1.0}}, "states_at_the_fermi_level_per_eV_per_atom": 1.59, "mean_states_per_eV_per_atom_in_ranges_from_the_fermi_level": {"−1.5 to 0 eV": 2.22, "−0.3 to 0 eV": 1.92, "0 to 0.3 eV": 1.35, "0 to 1.5 eV": 1.45}, "shares_at_the_fermi_level_percent": {"Pu 5f": 64, "Pu 6d": 16, "Ru 4d": 16, "the rest": 5}, "states_at_the_fermi_level_per_eV_per_atom_of_its_element": {"Pu 6d": 0.4, "Pu 5f": 1.61, "Ru 4d": 0.66}}, "ground_state": {"method": "r²SCAN", "program": "our DFT code", "energy_above_hull_meV_per_atom": 3, "magnetic_order": "ferrimagnetic", "kind_of_order_is_decided_in_this_method": false}, "notes_on_the_results": {"notes": ["Within 1.5 eV of the Fermi level the density of states, per eV and atom and averaged over about 0.1 eV, is highest (2.65) at −1.30 eV. Within 1.5 eV of the Fermi level it is lowest (0.90) at +1.35 eV.", "The remaining notes are on the crystal's structure and ground state.", "Its volume ends 6% larger and its cell's c ends 7% longer than in the measured structure from which it began, which is beyond the usual error.", "The magnetic order is undecided, since the lowest states are too close to rank with confidence."]}, "run_times": {"this_property": ["Our DFT code, r²SCAN single point with density of states (16 atoms, 7×7×7 k-mesh, 13×13×13 k-mesh for the density of states, spin-polarised): 3.7 min on 16 vCPUs (AMD EPYC)."]}}